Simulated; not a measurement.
{"formula": "ZrO2", "space_group": "Pca2_1", "property": "point defect", "of": {"defect": "Ba on Zr's site"}, "method": {"name": "DD-RSH-CAM supercell at one k-point, with the atoms relaxed from where r²SCAN left them after a search in PBEsol, and corrected for its size, with r²SCAN's changes of energy in a larger supercell of 192 atoms", "program": "VASP 6.6.1, with our DFT code for the band gap and the permittivities, and pydefect 0.10.1 for the correction", "known_error": "This sort of defect wasn't checked systematically, but donors' levels deeper than 0.1 eV were 0.4 eV from measured ones on average, and anion vacancies' 0.2 eV; those tests had no larger supercell and no relaxation in the hybrid. This method failed a later check on impurities of many sorts, though it would have passed without the cases in Ge. It missed 6 of 24 measured levels, and we allowed at most a fifth. With each missed one put at a band edge, it was off by 19% of the gap on average, and a guess of mid-gap by 28%. That leaves out 82 more, which it hadn't settled or hadn't been run for. Of the 17 in hosts other than Ge it missed 3, and was off by 14%, against that guess's 25%."}, "notes": ["Charges from +4 to −2 were calculated, in a supercell of 96 atoms whose images lie 10.6 Å apart. There, at one mean-value k-point, away from Γ, VASP relaxed 78 defect structures with PBEsol, and then, with r²SCAN, the best at each charge that the defect held. A relaxation stops, often at its first step in the second functional, once it is predicted to gain under 4 meV more in the first or 8 meV in the second, and that gain is counted. One that runs out of steps may have up to 50 meV left. The size correction (after Kumagai and Oba) uses a static permittivity of 22 to 28 by axis.", "This Ba has no valence electron left to give once the defect's charge is −2, so at 0 and +4 the further holes are on the host's atoms. Only the nearest neighbours are listed, so longer bonds may be left out.", "The remaining notes are on the crystal's structure and ground state.", "The gap in r²SCAN is typically 20 to 30% too narrow, by our tests."], "structure": {"cell": {"a": 5.287, "b": 5.073, "c": 5.098}, "sites": [["Zr", "4a", 0.0306, 0.2336, 0], ["O", "4a", 0.1342, 0.4323, 0.3582], ["O", "4a", 0.2294, 0.9637, 0.7512]], "relaxed_in": "r²SCAN", "starting_structure": "a calculated one from the Materials Project"}, "values": {"host_band_gap_eV": 6.44, "stable_charges": null, "transition_levels": [{"charges": "+4/0", "above_valence_band_eV": null, "below_conduction_band_eV": null}, {"charges": "0/-2", "above_valence_band_eV": 2.28, "below_conduction_band_eV": 4.16}]}, "ground_state": {"method": "r²SCAN", "program": "our DFT code", "energy_above_hull_meV_per_atom": 17, "magnetic_order": "none"}, "notes_on_the_results": {"notes": ["VASP then relaxed the perfect cell and eight of the defect's structures in DD-RSH-CAM, on the same lattice. The perfect cell's atoms moved by up to 0.06 Å, which gained 0.17 eV, and the defect's structures were given the same moves beforehand. The valence-band top is the perfect cell's highest level, moved by r²SCAN's step from its k-point to the true top. The gap of 6.44 eV is DD-RSH-CAM's by our DFT code on r²SCAN's structure, plus the 0.04 eV by which relaxing widened it at the cell's k-point. DD-RSH-CAM's share of exact exchange falls from 100% at short range to 20% at long range, which is the inverse of the crystal's electronic permittivity, and is half way between at 0.3 Å. Where a band edge is made of d levels whose shell isn't full, DD-RSH-CAM's gap can be far too wide: by 1 to 3 eV in the monoxides from MnO to NiO (Liu et al., 2020, J. Phys.: Condens. Matter 32, 015502). In our tests it is 0.7 eV too wide in TiO₂, whose shell is empty, and in LiCoO₂, whose cobalt has no moment, it is 6.5 eV where HSE06 gives 4.2.", "The study in r²SCAN has these doubts. At a charge of +1, but for the move of the valence-band top to HSE06's, holes are bound hardly more deeply than in the perfect crystal, if at all, and may lie on the host. So that charge isn't counted. The closed shell at a charge of +2 came out unstable beside a stable open one, from whose structure it wasn't started. So a lower form or spin of it may have been missed, and its energy and levels aren't settled. Whether a charge more positive than 0 is stable isn't known, since that turns on an energy that this method can't give. The hybrid started only from its structures, so a level beside a charge of +2 and +1 isn't settled here either.", "With r²SCAN, VASP also relaxed the states that are stable or nearly so in a larger supercell, of 192 atoms whose images lie 14.4 Å apart, and corrected them likewise. That changed their energies by +0.12 eV at +4, +0.07 eV at +3, +0.10 eV at +2, −0.05 eV at +1, −0.04 eV at 0, −0.05 eV at −1 and −0.14 eV at −2. DD-RSH-CAM wasn't run in that cell, and its energies at those charges are given the same changes.", "As the Fermi level rises through the gap, the defect's charge seems to go from +4 to 0, then −2. (+4/0) isn't settled, and came out 1.61 eV above the valence-band top and 4.83 eV below the conduction-band bottom. It takes more than one electron at once (negative U), and there the charge +3 lies 0.87 eV higher, +2 lies 0.62 eV higher and +1 lies 0.01 eV higher. (0/−2) lies 2.28 eV above the valence-band top and 4.16 eV below the conduction-band bottom. It takes more than one electron at once (negative U), and there the charge −1 lies 0.18 eV higher.", "Counting from the valence-band top, the study from r²SCAN's energies, in HSE06's gap of 5.5 eV, has (+4/+1) at 0.79 eV; (+1/0) at 0.98 eV; (0/−2) at 1.53 eV. That puts (+4/+1) 4.71 eV, (+1/0) 4.51 eV and (0/−2) 3.96 eV below HSE06's conduction-band bottom. Not all of that study's levels are settled.", "At a charge of −2, it has 7 O at 2.35 to 2.57 Å, where Zr had 7 O at 2.04 to 2.32 Å. At a charge of 0, it has 8 O at 2.47 to 2.82 Å, where Zr had 7 O at 2.04 to 2.32 Å, and lies 0.4 Å off the site, and one O atom has moved 1.1 Å away from the defect's site, and two O have formed a bond of 1.44 Å. At a charge of +4, it has 8 O at 2.48 to 2.80 Å, where Zr had 7 O at 2.04 to 2.32 Å, and lies 0.4 Å off the site, and one O atom has moved 1.8 Å off its site, and two O have formed a bond of 1.44 Å.", "At a charge of +2 it can rearrange, but the best such structure that was found misses being stable by 0.62 eV where it comes nearest: it has 8 O at 2.52 to 2.72 Å, where Zr had 7 O at 2.04 to 2.32 Å, and lies 0.7 Å off the site, and one O atom has moved 1.3 Å away from the defect's site, and two O have formed a bond of 1.43 Å.", "The defect's own relaxation in DD-RSH-CAM gained 0.22 eV at +4, 0.19 eV at +3, 0.19 eV at +2, 0.13 eV at +1, 0.12 eV at 0, 0.07 eV at −1 and 0.05 eV at −2.", "The following capture's numbers are only for information, and aren't settled, since one of its two states isn't counted as stable. At a charge of 0 the defect can capture an electron from the conduction-band bottom, which frees 3.99 eV. Its luminescence isn't settled, since with the atoms held the charge of −1 didn't stay on the defect, so these numbers are only for information. The atoms then move, by 6.5 amu^½ Å in mass-weighted distance, and give 3.76 eV to phonons, so the emission peaks at 0.23 eV. Of that relaxation, 0.17 eV is the correction for the cell's size, mostly for the ions' polarisation beyond it. The motion and its forces are only those within the cell. By the forces that set off that motion, the phonons' mean energy is 43 meV, and so the Huang–Rhys factor is 88. That makes the band 0.95 eV wide at half its height in the cold, and 1.15 eV at 300 K. The two states' parabolas cross 0.00 eV up, which is the classical barrier to capture without light. Any error in DD-RSH-CAM's gap passes into these energies. This capture is at the level (0/−1), 2.46 eV above the valence-band top and 3.99 eV below the conduction-band bottom. That isn't among the levels above, since the state at a charge of −1 misses being stable by 0.18 eV where it comes nearest. In that state, with one unpaired electron and 86% of the atoms' spin on two O, it has 7 O at 2.38 to 2.58 Å, where Zr had 7 O at 2.04 to 2.32 Å.", "This defect has no settled list of stable charges in r²SCAN, HSE06 or DD-RSH-CAM, so the functionals aren't compared on those, or on whether it has donor or acceptor levels. The one level that can be compared is (0/−2): r²SCAN, HSE06 and DD-RSH-CAM put it 28%, 29% and 35% of the way up their gaps, and differ by 7% of the gap. Levels that aren't settled in HSE06 or DD-RSH-CAM are left out of this comparison, and the functionals may differ more on those. These results aren't independent: each hybrid starts from r²SCAN's structures and spins and tries no other charge, and r²SCAN takes HSE06's band edges.", "Across a series of dopants on Zr's site in this crystal, r²SCAN, HSE06 and DD-RSH-CAM agree on the trend of the levels that all three give as values. Among 12 dopants, 24 pairs of those levels have the same charges and lie at least 5% of the gap apart in some functional, and all three put 24 of these pairs in the same order. That leaves out any level that one of them doesn't settle, on which they may agree less. On whether a dopant can turn positive, negative, both or neither anywhere in the gap, they agree for 9 of the 10 whose stable charges all three give.", "The remaining notes are on the crystal's structure and ground state.", "The crystal lies 17 meV per atom above another structure of this formula, a measured one (COD 2300296) in space group P2_1/c."]}, "run_times": {"this_property": ["Our DFT code, r²SCAN DFPT permittivity and Born charges with their ground state (12 atoms, 72 k-points, further k-points of its own for the field's response): 13 s on 16 vCPUs (Intel Xeon).", "Our DFT code, RPA@r²SCAN dielectric matrix at one q-point with its ground state (12 atoms, 4 k-points, 1,227 empty bands, 150 eV screening cutoff): 19 s on 16 vCPUs (AMD EPYC).", "Our DFT code, DD-RSH-CAM single point (12 atoms, 36 k-points): 30 s on 16 vCPUs (Intel Xeon).", "Our DFT code, DD-RSH-CAM's screened stand-in single point with band energies (12 atoms, 36 k-points, bands at 8 k-points): 47 s on 16 vCPUs (Intel Xeon).", "Our DFT code, r²SCAN single point (12 atoms, 72 k-points): 4 s on 4 vCPUs (AMD EPYC).", "Our DFT code, HSE06 single point with band energies (12 atoms, 36 k-points, bands at 8 k-points): 55 s on 16 vCPUs (Intel Xeon).", "Our DFT code, r²SCAN single point with band energies (12 atoms, 128 k-points, bands at 4 k-points): 6 s on 4 vCPUs (AMD EPYC).", "Our DFT code, r²SCAN DFPT Γ-point phonons, permittivity and Born charges with their ground state (12 atoms, 72 k-points, further k-points of its own for the field's response): 13 s on 16 vCPUs (AMD EPYC).", "pydefect, finite-size charge corrections, 87 runs: 2 to 7 s each on 4 vCPUs, summing to 3.5 min.", "Its runs, timed or not, include those on the perfect crystal, and the semilocal search for the defect's structures."]}}